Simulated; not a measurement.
{"formula": "Sc5HfRu6", "space_group": "Immm", "property": "orbital make-up of the electronic states", "method": {"name": "r²SCAN, with Löwdin's projections of the states", "program": "our DFT code", "known_error": "In our tests on 61 crystals, our DFT code and VASP agreed within 0.05 eV on a centre and 1 point on a share nine times in ten, but another choice of orbitals often changes a share by 10 to 60% of itself, and typically moves a centre by 0.1 eV, or by 0.3 for an early metal's d and 0.7 for a metal's p."}, "notes": ["Our DFT code projects the states on free atoms' orbitals, made orthogonal by Löwdin's method, and our own script averages over energy, so counts and shares are approximate.", "A shell's centre is the mean energy of the middle 80% of its filled states, over all its element's atoms, and its marks are the means around their 10% and 90% points. Its count includes its share of the bonds, so a formally empty shell has one too.", "Energies are from the Fermi level, and states are counted down to −12 eV, or −17 for Sc 3d and Hf 5d. A shell may have gaps between its marks, so its centre is a mean and needn't be a level. Weight in a distant band can pull a mark far out, and the centre too.", "Densities of states are of both spins, and are converged to about 5%, except beside narrow peaks and in dips. Those at the Fermi level are averaged over about 0.1 eV, so beside a steep edge they take in its tail.", "The rest of the states lies in shells that aren't named, such as most elements' outer s, or in no orbital, as between the atoms. Most metals' empty p shells aren't projected on, so their neighbours' counts and shares take in part of that weight.", "The d shell of Sc is wide enough to take in part of the neighbours' states, so its weight in the filled states and at the Fermi level can be too high.", "These states are calculated without spin–orbit coupling, which would split Hf 5d."], "structure": {"cell": {"a": 4.524, "b": 6.396, "c": 13.567}, "sites": [["Sc", "2a", 0, 0, 0], ["Sc", "4i", 0, 0, 0.3319], ["Sc", "4j", 0.5, 0, 0.1662], ["Hf", "2d", 0.5, 0, 0.5], ["Ru", "4h", 0, 0.2466, 0.5], ["Ru", "8l", 0, 0.2519, 0.1654]], "relaxed_in": "r²SCAN", "starting_structure": "a calculated one from the Alexandria database"}, "values": {"filled_shells": {"Sc 3d": {"electrons_per_atom": 1.8, "centre_eV": -1.82, "lower_mark_eV": -3.3, "upper_mark_eV": -0.4}, "Hf 5d": {"electrons_per_atom": 2.9, "centre_eV": -2.33, "lower_mark_eV": -3.5, "upper_mark_eV": -0.6}, "Ru 4d": {"electrons_per_atom": 7.5, "centre_eV": -1.74, "lower_mark_eV": -3.2, "upper_mark_eV": -0.5}}, "states_at_the_fermi_level_per_eV_per_atom": 0.63, "mean_states_per_eV_per_atom_in_ranges_from_the_fermi_level": {"−1.5 to 0 eV": 1.44, "−0.3 to 0 eV": 0.97, "0 to 0.3 eV": 0.54, "0 to 1.5 eV": 0.29}, "shares_at_the_fermi_level_percent": {"Ru 4d": 44, "Sc 3d": 28, "Hf 5d": 6, "the rest": 22}, "states_at_the_fermi_level_per_eV_per_atom_of_its_element": {"Sc 3d": 0.42, "Hf 5d": 0.46, "Ru 4d": 0.56}}, "ground_state": {"method": "r²SCAN", "program": "our DFT code", "energy_above_hull_meV_per_atom": 0, "magnetic_order": "none"}, "notes_on_the_results": {"notes": ["Within 1.5 eV of the Fermi level the density of states, per eV and atom and averaged over about 0.1 eV, is highest (1.98) at −0.90 eV. Within 1.5 eV of the Fermi level it is lowest (0.15) at +1.35 eV."]}, "run_times": {"this_property": ["Our DFT code, r²SCAN single point with density of states (12 atoms, 8×8×8 k-mesh, 15×15×15 k-mesh for the density of states): 64 s on 16 vCPUs (AMD EPYC)."]}}